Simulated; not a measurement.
{"formula": "Hf2Rh3In", "space_group": "P-3m1", "property": "plasma frequency and Fermi velocity", "method": {"name": "r²SCAN", "program": "The DFT code and BoltzTraP2 26.3.1", "known_error": "In our tests on 28 metals, its plasma frequencies missed the measured ones by 13% in the median and were mostly too high, most of all in the magnets Fe and FeSn, at 1.7 and 2.6 times the measured."}, "notes": ["BoltzTraP2 interpolated the bands from 2234 irreducible k-points. The sums over the Fermi surface are at 300 K, without spin–orbit coupling. The plasma frequency is Drude's, unscreened. All electrons are taken to have one mean free path λ, which isn't calculated. Correlations that make electrons heavier are left out."], "values": {"plasma_frequency_eV": 3.47, "rms_fermi_velocity_1e5_m_per_s": 3.23, "resistivity_times_mean_free_path_1e-16_ohm_m2": 14.3, "lowest_plasma_frequency_eV": 3.39, "highest_plasma_frequency_eV": 3.63, "resistivity_times_mean_free_path_along_best_axis_1e-16_ohm_m2": 12.9, "resistivity_times_mean_free_path_along_worst_axis_1e-16_ohm_m2": 15.1}, "structure": {"cell": {"a": 4.571, "c": 11.239}, "sites": [["Hf", "1a", 0, 0, 0], ["Hf", "1b", 0, 0, 0.5], ["Hf", "2d", "1/3", "2/3", 0.175], ["Rh", "2c", 0, 0, 0.242], ["Rh", "2d", "1/3", "2/3", 0.4205], ["Rh", "2d", "1/3", "2/3", 0.9249], ["In", "2d", "1/3", "2/3", 0.6668]], "relaxed_in": "r²SCAN", "starting_structure": "a calculated one from the Alexandria database"}, "ground_state": {"method": "r²SCAN", "program": "dft", "energy_above_hull_meV_per_atom": 31, "magnetic_order": "none"}, "notes_on_the_results": {"notes": ["The plasma frequency is 3.39 eV in the ab plane and 3.63 along c, with a root mean square of 3.47. On their own k-mesh, these sums have 0.75 states per eV and atom at the Fermi level.", "The resistivity times λ is 15.1 × 10⁻¹⁶ Ω m² in the ab plane and 12.9 along c, with a harmonic mean of 14.3."]}, "run_times": {"this_property": ["r²SCAN single point with band energies (12 atoms, 243 k-points, bands at 54 k-points): 27 s on 4 vCPUs (Intel Xeon).", "r²SCAN single point with band energies, 9 runs (12 atoms, 243 k-points): from 12 s (bands at 119 k-points) to 1.8 min (bands at 1,117 k-points) on 16 vCPUs, summing to 7.0 min.", "BoltzTraP2, band interpolation and Boltzmann transport, 5 runs (12 atoms, 5 bands): from 3 s (54 irreducible k-points) to 31 s (2,234 irreducible k-points) on 4 vCPUs (AMD EPYC), summing to 46 s.", "Together these used 2.0 vCPU-hours."]}}